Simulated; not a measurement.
{"step": "cyclo[CCCH2CH2CCCH2CH2]* + O* → cyclo[CCCH2CH2CCCH2CH]* + OH*", "face": "Ir(211)", "about": "Part of a network of reactions for the thermal atomic layer deposition of Ir on itself. The slab was cut from the crystal at rev-vdW-DF2's lattice (a = 3.859 Å), and is 8.5 Å thick, with its lowest 50% of atoms held. It has (111) terraces three atoms wide, between (100) steps. In rev-vdW-DF2's tests of this slab with Cl, CO and an adatom, a finer k-mesh than the energies' moved an energy of adsorption by up to 0.008 eV (0.4%), a wider cell (where the site was the same) by 0.009 eV (0.5%), and more held layers by 0.02 eV (1.2%), where the percentages are of those energies' mean size.", "method": "Plane-wave PAW DFT in our DFT code. rev-vdW-DF2 made the structures and vibrations, from starts that learned potentials proposed, and r²SCAN+rVV10, optB88-vdW and RPBE are single points on those structures. optB88-vdW is close kin to rev-vdW-DF2, so their agreement shows little, and RPBE has no dispersion, so it binds large fragments too weakly. A star marks what is adsorbed. Each fragment is alone in its cell on a clean face, where a film that grows is crowded and rough. Energies are electronic, with no zero-point energy unless they say so. The slab is Ir72, with its lowest 36 atoms held, in a cell of 1.09 nm² by 25 Å, with a dipole correction. Its k-mesh is 2×2 shifted for structures and 3×3 shifted for energies, which are extrapolated from a Gaussian smearing of 0.2 eV. Each energy had a search for lower electronic states. rev-vdW-DF2's also tested for a magnet, and the other methods have spin only where it found one. Wavenumbers are with the slab held still, so by the reduced mass the stretch of a bond to one of its atoms is too low, by up to about half where that atom is much the lighter. Reactants and products are each at their lowest found, and apart, from runs that aren't among those timed here. Atoms count as bonded within 1.22 times the sum of their covalent radii plus 0.1 Å, and hollows of different stacking aren't told apart.", "search": "The learned potential PET-MAD began 18 scans and 40 guesses with the bonds half made, and refined the lowest, which it also tried at 24 other places. Another learned potential climbed from 32 copies of the lowest tops. DFT tried 2 of the lowest paths, and a lower one may exist. Moves between sites and conformers are taken to be faster than the step. One calculator jumped between all these structures, which is the likely cause of any warning on its trajectory's energy.", "known_errors": ["Against 15 barriers of small molecules on Ru, Rh, Ir and NiAl, derived from measurements (three are those of functionals that match molecular beams, one of them RPBE), the mean absolute error was 0.41 eV (46% of the mean size) in rev-vdW-DF2, 0.50 (55%) in r²SCAN+rVV10, 0.35 (39%) in optB88-vdW and 0.16 (18%) in RPBE. On average rev-vdW-DF2 put the 7 from the gas 0.56 eV (77%) too low, the 5 splittings on the surface 0.29 eV (31%) too low and the 3 recombinations 0.28 eV (22%) too high. In rev-vdW-DF2, 29 differences between them of over 0.2 eV (0.87 on average) were 58% off, and 86% had the right sign. So rev-vdW-DF2 missed our pass mark (0.2 eV and 25%, with differences under 50% off and 85% right in sign). RPBE met it. Trends between faces are barely tested. No measured case had a halogen, a precursor or a large ligand, or was on Mo or a silicide.", "A random 162 steps were searched again on PET-MAD alone, about three times as hard and from another seed. In rev-vdW-DF2 its top was over 0.1 eV lower (about 14% of a typical barrier) in 24, and that much higher in 11. Only 10 of the lower ones were converged saddles that lead to the products, and those were at most 0.5 eV lower.", "As a test of the program alone, VASP made r²SCAN+rVV10 single points on the same structures for 1099 steps of smaller fragments without spin. Its barriers differed from our DFT code's by a mean 0.004 eV (0.6% of their mean size), and by at most 0.03."], "outcome": "The top is a saddle that was converged on DFT's forces, with a negative curvature along its mode. DFT relaxations from its two sides gave the structures before and after it. Those could stop at 0.05 eV/Å, so either may be a shelf and no true minimum.", "top_above_the_reactants_eV": {"rev-vdW-DF2": 1.6, "r²SCAN+rVV10": 1.69, "optB88-vdW": 1.66, "RPBE": 1.76, "range": "0.16 eV, 10% of their mean size (0.09 eV without RPBE)"}, "reaction_energy_eV": {"rev-vdW-DF2": -0.2, "r²SCAN+rVV10": -0.24, "optB88-vdW": -0.14, "RPBE": -0.11, "range": "0.13 eV, 75% of their mean size (0.10 eV without RPBE)", "signs": "agree"}, "rates": {"about": "By transition-state theory, at kT/h over the highest in free energy of the top and the two sides, with no tunnelling, diffusion or count of equivalent paths. Where two fragments meet, a constant is per site, and is to be multiplied by both coverages. The adsorbate's atoms vibrate harmonically on a rigid slab, with imaginary modes and those under 50 cm⁻¹ raised to that, which understates the entropy of what is loosely bound.", "°C": [200, 300, 400], "forward": {"rev-vdW-DF2_zero_point_change_to_the_top_eV": -0.2, "rev-vdW-DF2_prefactor_over_the_top_at_300_°C_per_s": "4.8e+12", "log10_rate_constant_per_s": {"rev-vdW-DF2": [-2.3, 0.4, 2.3], "r²SCAN+rVV10": [-3.3, -0.4, 1.6], "optB88-vdW": [-3.0, -0.2, 1.8], "RPBE": [-4.0, -1.0, 1.0], "range": [1.7, 1.4, 1.3], "range_without_RPBE": [1.0, 0.8, 0.7]}}, "backward": {"rev-vdW-DF2_zero_point_change_to_the_top_eV": -0.18, "rev-vdW-DF2_prefactor_over_the_top_at_300_°C_per_s": "4.5e+12", "log10_rate_constant_per_s": {"rev-vdW-DF2": [-4.5, -1.5, 0.6], "r²SCAN+rVV10": [-6.0, -2.7, -0.4], "optB88-vdW": [-4.6, -1.5, 0.6], "RPBE": [-5.4, -2.2, 0.1], "range": [1.5, 1.2, 1.0], "range_without_RPBE": [1.5, 1.2, 1.0]}}}, "in_rev-vdW-DF2": {"apart": {"cyclo[CCCH2CH2CCCH2CH2]*": "C to 2 Ir (×4)", "O*": "O to 2 Ir", "cyclo[CCCH2CH2CCCH2CH]*": "C to 2 Ir (×4); C to 1 Ir", "OH*": "O to 2 Ir"}, "along_the_path": {"before": {"eV_against_the_top_on_the_structures_mesh": -1.26, "parting_C6–H8_Å": 1.1, "forming_H8–O17_Å": 2.18, "bonded": "C to 2 Ir (×4); O to 2 Ir"}, "top": {"eV_against_the_top_on_the_structures_mesh": 0.0, "parting_C6–H8_Å": 1.59, "forming_H8–O17_Å": 1.12, "bonded": "C to 2 Ir (×4); O to 2 Ir"}, "after": {"eV_against_the_top_on_the_structures_mesh": -0.16, "parting_C6–H8_Å": 2.34, "forming_H8–O17_Å": 0.98, "bonded": "C to 2 Ir (×4); O to 2 Ir"}}, "at_the_top": {"bonds_to_the_slab_Å": {"C1–Ir(s)": [2.13, 2.19], "C2–Ir(s)": [2.08, 2.19], "C9–Ir(s)": [2.12, 2.21], "C10–Ir(s)": [2.1, 2.12], "O17–Ir(s)": [2.01, 2.11]}, "own_bonds_Å": {"C1–C2": 1.42, "C2–C3": 1.54, "C3–C6": 1.51, "C6–C9": 1.46, "C9–C10": 1.48, "C10–C11": 1.52, "C1–C14": 1.52, "C11–C14": 1.59}, "bader_charge_e": -1.17, "bader_charges_e": {"C1": -0.21, "C2": -0.23, "C3": 0.04, "C6": -0.13, "C9": -0.2, "C10": -0.2, "C11": 0.04, "C14": 0.04, "O17": -0.9}, "work_function_eV": {"clean": 5.53, "with_it": 4.8}, "d_band_centre_of_the_bonded_atoms_when_clean_eV": -2.03, "largest_move_of_a_slab_atom_Å": 0.14, "wavenumbers_cm-1": "1009i 152 170 209 227 239 268 281 294 352 385 386 422 438 458 512 532 554 650 694 774 784 803 861 875 939 977 996 1010 1069 1116 1143 1164 1170 1197 1208 1263 1275 1298 1308 1359 1401 1421 1439 2479 2906 2927 2932 2962 2965 2985", "structure_Å": "C1 0.00 0.00 1.33; C2 -1.08 0.91 1.26; C3 -2.47 0.72 1.90; H4 -3.18 1.42 1.36; H5 -2.45 1.12 2.93; C6 -3.03 -0.68 1.88; H7 -2.89 -1.23 2.82; H8 -4.61 -0.79 1.80; C9 -2.85 -1.55 0.71; C10 -1.76 -2.54 0.70; C11 -0.73 -2.55 1.82; H12 0.05 -3.28 1.54; H13 -1.22 -2.95 2.73; C14 -0.01 -1.21 2.26; H15 -0.47 -0.86 3.20; H16 1.03 -1.48 2.50; O17 -5.52 -1.39 1.53; Ir(s) -0.77 0.00 -0.72; Ir(s) 1.60 0.71 0.12; Ir(s) -0.54 2.52 0.06; Ir(s) -3.23 -0.86 -1.26; Ir(s) -4.66 -2.65 0.08; Ir(s) -1.10 -2.59 -1.29; Ir(s) -2.57 -4.37 0.00; Ir(s) -6.82 -0.89 0.08"}}, "run_times": ["a search for a fragment's poses with the learned potential PET-MAD (88 atoms): 892 s on 16 vCPUs (Intel Xeon).", "a search for a step's saddles with the learned potential PET-MAD (89 atoms): 420 s on 16 vCPUs (AMD EPYC).", "rev-vdW-DF2 search for a saddle and its ends in our DFT code, with the learned potential PET-MAD choosing the steps (89 atoms): 638 s on 16 vCPUs (AMD EPYC).", "rev-vdW-DF2 relaxation of a slab in our DFT code (72 atoms): 37 s on 16 vCPUs (AMD EPYC).", "rev-vdW-DF2 single point on a slab in our DFT code, with a search for lower electronic states, 3 runs (72 to 89 atoms): 23 to 924 s each on 16 vCPUs (AMD EPYC, Intel Xeon).", "r²SCAN+rVV10 single point on a slab in our DFT code, with a search for lower electronic states, 2 runs (72 to 89 atoms): 120 to 216 s each on 16 vCPUs (AMD EPYC).", "optB88-vdW single point on a slab in our DFT code, with a search for lower electronic states, 2 runs (72 to 89 atoms): 48 to 69 s each on 16 vCPUs (AMD EPYC).", "RPBE single point on a slab in our DFT code, with a search for lower electronic states, 2 runs (72 to 89 atoms): 37 to 58 s each on 16 vCPUs (AMD EPYC, Intel Xeon).", "searches for saddles and their ends with a learned potential, and not DFT (89 atoms): 33 s on one shared H100.", "rev-vdW-DF2 force constants of an adsorbate by finite differences in our DFT code, 3 runs (89 atoms): 800 to 1,353 s each on 16 vCPUs (AMD EPYC, Intel Xeon)."]}